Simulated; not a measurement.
{"material": "amorphous SiO₂/largely crystalline HfO₂ with an oxide layer of 75% Sr and 25% Sn", "family": "dipole layers between amorphous silica and largely crystalline hafnia", "design": {"dopant": "Sr", "codopant": "Sn", "share": 25}, "added_cations_1e14_per_cm2": {"Sn": 1.81, "Sr": 5.44}, "method": "Learned potentials made this structure. NEP89 quenched the two films, and PET-MAD relaxed them, and then, with every mass set to 25 u, melted the middle of the stack at 5000 K, held it at 3200 K for 4.5 ps, cooled it to 1400 K in 9 ps and then to 100 K, and relaxed it. r²SCAN at 500 eV (PAW, Γ point, dipole correction) then relaxed it for up to 12 steps, towards 0.12 eV/Å. Atoms tagged 0 stayed where the potentials put them, and those tagged 2 moved as one body. The undoped stacks' and crystalline oxides' values were calculated beforehand in the DFT code, with the same PAW files. A threshold shift is the vacuum step of a blank, which is the same stack with a layer of HfO₂, less this stack's.", "check_against_measurements": "This method missed its check: for six elements, differences between mean shifts were 0.32 V off, where 0.25 was allowed and predicting no change gives 0.44. That supports a large change's direction, and not its size. The other quantities are unchecked. No measured shift was compared for Sn. Measured with Sr alone, in other stacks: the most negative of five caps of unknown dose (Kirsch et al., Applied Physics Letters, 2008), whose shifts were 0.25 to 0.6 V in size (Sivasubramani et al., VLSI Symposium 2007).", "limits": "There is no silicon channel, gate metal or fixed charge, and the layer was put at the interface by hand. The potentials have no explicit long-range electrostatics. PET-MAD's energies favour large dipoles more than r²SCAN's do, so it probably exaggerates differences between layers. The slab's free faces can set its gap. The melt's height is fixed by an assumed volume for each oxide, which the added thickness mostly repeats.", "note": "This is one small glass. Its step scatters from glass to glass by 0.6 to 1.2 V, depending on the layer, so only the mean of many is a prediction. A state's shares are as the DFT code divides it among the atoms, and another division would give other shares.", "zero_of_the_shifts": "The blank only adds HfO₂ to HfO₂, which should shift nothing, yet its vacuum step lies 0.26 ± 0.05 V from that of the stack with no layer, for an unknown cause. So the zero of these shifts is unsure by about that much, and those from the blank were mostly more negative than the measured ones.", "threshold_shift_of_all_cells_V": {"mean": -0.89, "standard_error": 0.088, "cells": 121, "mean_from_the_stack_with_no_layer": -0.623}, "r2SCAN": {"vacuum_step_hafnia_less_silica_eV": -1.718, "slab_gap_eV": 3.033, "highest_filled_state_shares": {"O": 0.94, "Si": 0.02, "Hf": 0.02, "Sn": 0.0, "Sr": 0.02}, "lowest_empty_state_shares": {"O": 0.45, "Si": 0.0, "Hf": 0.55, "Sn": 0.0, "Sr": 0.0}, "threshold_shift_V": 0.074, "largest_force_left_eV_per_angstrom": 0.297, "dopants": {"Sn": {"effective_coordination_number": 5.19, "oxygen_bond_angstrom": 2.054, "share_of_its_oxygens_on_Si": 0.27, "share_of_its_oxygens_on_Hf": 0.73}, "Sr": {"effective_coordination_number": 5.08, "oxygen_bond_angstrom": 2.564, "share_of_its_oxygens_on_Si": 0.44, "share_of_its_oxygens_on_Hf": 0.67}}, "Si_O_Si_bridges": 44, "oxygens_on_one_Si": 9, "O_O_bonds": 0}, "structure_from_the_learned_potentials": {"cell_angstrom": [10.5, 10.5, 29.0], "elements": "O O O O O O Si Si Si O O O Si O Si Si Si Si O O O O O Si O O O Si O O Si O O O Si O O O Si O O Si O O O O O Si Si O Si O O O O O Si O O Si O Si O Si Si Si O O Si O O O O Hf Hf O Hf Hf O O Hf O O O Hf O O O O O O O Hf O Hf O O O O O Hf Hf O O O Hf Hf Hf O Hf O Hf O O O Hf O Hf O O O O O Hf O O O O O Hf O O Hf O Hf O O O Hf O O Hf Hf O Sn Sr Sr O O Sr O Sn O Sr O Sr O O O O Sr O", "tags": "110011000000110100011000011101011011011011000001000010111000010101010111122221121222212121222121212221222112111121121212212111122212111111112212111111111111111111", "positions_angstrom": [[4.019, 4.24, 13.138], [4.333, 9.989, 14.674], [2.245, 6.961, 5.818], [9.739, 0.756, 5.032], [1.288, 1.118, 10.858], [6.091, 10.396, 10.399], [4.377, 3.445, 6.6], [8.325, 4.834, 6.38], [2.793, 5.748, 6.747], [3.972, 4.904, 5.968], [1.731, 2.239, 8.67], [9.006, 8.667, 5.359], [5.458, 9.545, 13.657], [4.976, 8.511, 12.469], [6.05, 4.673, 8.608], [7.155, 0.315, 11.572], [5.438, 9.182, 6.436], [8.047, 7.608, 6.157], [8.058, 1.578, 6.802], [2.873, 2.9, 11.19], [3.728, 7.742, 10.333], [2.16, 9.079, 7.569], [0.265, 2.458, 6.608], [9.608, 6.411, 8.391], [4.755, 3.789, 8.16], [7.123, 4.019, 9.621], [2.911, 7.068, 12.866], [2.174, 10.334, 10.373], [3.973, 8.956, 5.761], [6.943, 4.523, 12.524], [6.451, 1.424, 6.68], [7.438, 1.913, 11.534], [3.629, 5.234, 10.578], [10.213, 9.863, 7.239], [10.022, 4.841, 10.958], [0.674, 3.905, 10.326], [1.187, 9.284, 5.161], [5.605, 6.116, 9.19], [4.021, 3.968, 11.545], [9.506, 5.06, 7.493], [9.538, 6.011, 9.934], [2.35, 7.094, 14.461], [5.422, 9.258, 8.079], [1.712, 4.614, 7.218], [3.032, 2.526, 6.486], [6.487, 8.022, 6.03], [5.645, 2.652, 5.968], [4.042, 6.389, 9.519], [9.346, 2.083, 5.942], [3.34, 6.514, 8.059], [2.411, 8.58, 6.033], [6.914, 4.845, 7.227], [6.208, 0.295, 12.971], [8.411, 7.38, 7.765], [0.958, 9.458, 9.686], [8.38, 9.856, 11.751], [1.61, 2.59, 10.255], [0.404, 7.352, 8.162], [8.251, 6.157, 5.443], [1.647, 2.975, 7.241], [6.047, 0.08, 5.876], [3.496, 8.201, 11.869], [5.942, 1.275, 8.213], [7.106, 3.494, 11.18], [10.173, 9.781, 5.618], [5.202, 0.05, 9.079], [8.738, 3.546, 5.458], [3.59, 0.155, 9.557], [0.667, 8.96, 8.183], [5.397, 3.232, 11.174], [2.539, 9.503, 11.739], [4.3, 2.26, 15.69], [2.888, 7.403, 19.063], [1.966, 4.428, 22.436], [8.963, 4.422, 22.442], [0.214, 0.286, 22.144], [0.219, 7.011, 23.537], [7.123, 8.568, 19.607], [7.544, 4.232, 18.098], [7.217, 5.537, 22.157], [8.862, 3.684, 16.344], [7.217, 0.288, 22.151], [5.468, 5.868, 23.968], [0.198, 3.008, 21.953], [3.715, 1.758, 23.537], [3.954, 3.302, 18.082], [1.964, 0.618, 23.954], [9.228, 1.866, 19.714], [5.462, 3.056, 23.922], [1.937, 4.409, 20.296], [1.974, 8.311, 23.9], [3.733, 8.26, 21.949], [0.21, 1.76, 23.536], [10.494, 6.971, 19.107], [3.724, 7.013, 23.537], [8.871, 3.801, 11.401], [8.97, 8.309, 23.914], [5.329, 8.242, 18.361], [1.97, 5.872, 23.96], [1.957, 3.058, 23.903], [5.469, 9.673, 22.433], [4.78, 1.35, 17.334], [8.966, 0.613, 23.962], [3.718, 0.288, 22.142], [5.474, 8.31, 23.912], [8.868, 5.762, 18.675], [7.232, 2.991, 19.699], [5.468, 4.422, 22.445], [10.202, 10.304, 17.789], [3.845, 9.322, 19.275], [3.942, 0.926, 19.347], [3.452, 2.758, 19.836], [5.46, 0.613, 23.96], [8.907, 9.58, 20.299], [9.093, 6.164, 16.71], [7.213, 1.759, 23.544], [10.237, 4.109, 17.966], [8.965, 9.672, 22.435], [6.263, 10.493, 16.589], [8.972, 5.866, 23.966], [3.723, 3.009, 21.956], [7.302, 6.629, 19.507], [3.721, 5.535, 22.152], [10.458, 0.247, 19.637], [1.187, 8.195, 14.525], [5.451, 3.913, 20.272], [7.422, 4.236, 15.074], [8.956, 3.056, 23.92], [7.211, 3.006, 21.959], [1.967, 9.677, 22.429], [9.003, 4.44, 20.333], [0.215, 5.534, 22.151], [1.433, 7.266, 20.289], [1.717, 9.383, 20.213], [0.204, 3.357, 19.734], [1.446, 1.786, 19.642], [8.603, 1.782, 16.358], [5.54, 9.588, 20.384], [4.998, 8.719, 16.263], [6.11, 6.825, 16.307], [0.213, 8.259, 21.951], [7.221, 7.013, 23.544], [7.903, 7.444, 15.715], [7.223, 8.258, 21.954], [8.321, 10.414, 16.791], [5.488, 6.159, 13.851], [9.88, 8.428, 12.858], [1.906, 5.691, 15.049], [3.681, 9.959, 17.356], [2.227, 3.491, 14.746], [6.401, 8.586, 14.583], [8.763, 4.793, 13.491], [9.04, 9.123, 15.42], [5.864, 2.549, 13.966], [7.97, 8.659, 17.764], [5.177, 5.616, 18.241], [8.271, 6.699, 13.915], [3.679, 7.473, 15.378], [10.04, 3.787, 14.699], [6.416, 1.718, 18.561], [0.606, 8.165, 16.785], [10.306, 5.625, 12.348]]}, "structure_after_r2SCAN": {"cell_angstrom": [10.5, 10.5, 29.0], "elements": "O O O O O O Si Si Si O O O Si O Si Si Si Si O O O O O Si O O O Si O O Si O O O Si O O O Si O O Si O O O O O Si Si O Si O O O O O Si O O Si O Si O Si Si Si O O Si O O O O Hf Hf O Hf Hf O O Hf O O O Hf O O O O O O O Hf O Hf O O O O O Hf Hf O O O Hf Hf Hf O Hf O Hf O O O Hf O Hf O O O O O Hf O O O O O Hf O O Hf O Hf O O O Hf O O Hf Hf O Sn Sr Sr O O Sr O Sn O Sr O Sr O O O O Sr O", "tags": "110011000000110100011000011101011011011011000001000010111000010101010111122221121222212121222121212221222112111121121212212111122212111111112212111111111111111111", "positions_angstrom": [[3.956, 4.161, 13.087], [4.203, 10.366, 14.477], [2.245, 6.961, 5.818], [9.739, 0.756, 5.032], [1.213, 1.115, 10.82], [6.085, 10.363, 10.369], [4.377, 3.445, 6.6], [8.325, 4.834, 6.38], [2.793, 5.748, 6.747], [3.972, 4.904, 5.968], [1.731, 2.239, 8.67], [9.006, 8.667, 5.359], [5.351, 9.781, 13.559], [4.944, 8.668, 12.43], [6.05, 4.673, 8.608], [7.172, 0.344, 11.485], [5.438, 9.182, 6.436], [8.047, 7.608, 6.157], [8.058, 1.578, 6.802], [2.843, 2.843, 11.159], [3.678, 7.685, 10.401], [2.16, 9.079, 7.569], [0.265, 2.458, 6.608], [9.608, 6.411, 8.391], [4.755, 3.789, 8.16], [7.108, 4.059, 9.65], [2.882, 7.282, 13.008], [2.15, 10.359, 10.35], [3.973, 8.956, 5.761], [6.797, 4.432, 12.565], [6.451, 1.424, 6.68], [7.543, 1.902, 11.309], [3.63, 5.166, 10.547], [10.213, 9.863, 7.239], [9.984, 4.876, 11.016], [0.614, 3.883, 10.412], [1.187, 9.284, 5.161], [5.594, 6.118, 9.193], [4.014, 3.886, 11.504], [9.506, 5.06, 7.493], [9.551, 6.022, 9.942], [2.238, 7.237, 14.576], [5.422, 9.258, 8.079], [1.712, 4.614, 7.218], [3.032, 2.526, 6.486], [6.487, 8.022, 6.03], [5.645, 2.652, 5.968], [4.029, 6.367, 9.529], [9.346, 2.083, 5.942], [3.34, 6.514, 8.059], [2.411, 8.58, 6.033], [6.914, 4.845, 7.227], [6.226, 0.442, 12.874], [8.411, 7.38, 7.765], [0.948, 9.452, 9.684], [8.359, 9.849, 11.711], [1.567, 2.587, 10.246], [0.404, 7.352, 8.162], [8.251, 6.157, 5.443], [1.647, 2.975, 7.241], [6.047, 0.08, 5.876], [3.474, 8.282, 11.887], [5.942, 1.275, 8.213], [7.061, 3.462, 11.179], [10.173, 9.781, 5.618], [5.192, 0.054, 9.066], [8.738, 3.546, 5.458], [3.576, 0.161, 9.55], [0.667, 8.96, 8.183], [5.375, 3.124, 11.132], [2.494, 9.556, 11.729], [4.016, 2.641, 15.741], [2.372, 7.88, 19.046], [1.481, 4.822, 22.492], [8.478, 4.815, 22.498], [-0.27, 0.68, 22.2], [-0.265, 7.405, 23.593], [6.669, 8.971, 19.64], [7.112, 4.608, 18.143], [6.732, 5.93, 22.213], [8.505, 4.049, 16.408], [6.732, 0.681, 22.207], [4.984, 6.261, 24.024], [-0.286, 3.402, 22.009], [3.231, 2.152, 23.593], [3.553, 3.692, 18.129], [1.48, 1.012, 24.01], [8.762, 2.272, 19.8], [4.978, 3.45, 23.977], [1.473, 4.808, 20.354], [1.49, 8.705, 23.956], [3.248, 8.654, 22.004], [-0.274, 2.153, 23.592], [10.038, 7.392, 19.139], [3.239, 7.407, 23.592], [8.792, 3.915, 11.502], [8.485, 8.702, 23.97], [4.889, 8.652, 18.359], [1.485, 6.265, 24.016], [1.473, 3.452, 23.959], [4.985, 10.067, 22.488], [4.416, 1.774, 17.42], [8.481, 1.007, 24.018], [3.234, 0.681, 22.198], [4.989, 8.703, 23.968], [8.421, 6.161, 18.711], [6.79, 3.41, 19.77], [4.984, 4.816, 22.5], [9.822, 10.699, 17.856], [3.41, 9.749, 19.257], [3.478, 1.342, 19.396], [3.003, 3.181, 19.875], [4.976, 1.007, 24.016], [8.437, 9.979, 20.358], [8.691, 6.457, 16.752], [6.729, 2.153, 23.6], [9.806, 4.491, 18.049], [8.48, 10.066, 22.491], [5.935, 10.981, 16.532], [8.488, 6.26, 24.022], [3.239, 3.402, 22.011], [6.855, 7.037, 19.535], [3.236, 5.929, 22.208], [10.0, 0.652, 19.71], [0.776, 7.886, 14.563], [4.978, 4.316, 20.328], [7.087, 4.564, 15.122], [8.472, 3.45, 23.976], [6.727, 3.4, 22.015], [1.483, 10.071, 22.484], [8.536, 4.863, 20.387], [-0.269, 5.928, 22.207], [0.958, 7.708, 20.321], [1.238, 9.811, 20.274], [-0.256, 3.749, 19.814], [0.976, 2.186, 19.676], [8.258, 2.122, 16.321], [5.052, 9.952, 20.431], [4.745, 9.144, 16.251], [5.786, 7.208, 16.294], [-0.271, 8.652, 22.007], [6.737, 7.407, 23.599], [7.633, 7.743, 15.633], [6.738, 8.651, 22.01], [7.988, 10.757, 16.804], [5.176, 6.035, 14.04], [9.82, 8.311, 12.632], [2.497, 5.742, 15.057], [3.372, 10.42, 17.334], [2.053, 3.58, 14.586], [6.21, 8.927, 14.632], [8.537, 4.979, 13.485], [8.801, 9.404, 15.533], [5.749, 2.499, 14.181], [7.498, 9.09, 17.811], [4.756, 6.024, 18.203], [8.059, 6.898, 13.871], [3.174, 8.103, 15.607], [9.764, 4.135, 14.812], [6.022, 2.086, 18.667], [0.427, 8.633, 16.806], [10.238, 5.709, 12.388]]}, "run_times": ["melt and quench of 2 cells with the learned potential PET-MAD, 64 runs (162 atoms): 2,131 to 4,715 s each on 4 vCPUs (AMD EPYC, Intel Xeon).", "r²SCAN relaxation, 127 runs (162 atoms): 116 to 2,075 s each on 16 vCPUs (AMD EPYC, Intel Xeon).", "HSE06 single point, 3 runs (162 atoms): 518 to 958 s each on 16 vCPUs (AMD EPYC)."]}